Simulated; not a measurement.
{"formula": "ZrTi3N4", "space_group": "Cmmm", "property": "plasma frequency and Fermi velocity", "method": {"name": "r²SCAN", "program": "The DFT code and BoltzTraP2 26.3.1", "known_error": "In our tests on 28 metals, its plasma frequencies missed the measured ones by 13% in the median and were mostly too high, most of all in the magnets Fe and FeSn, at 1.7 and 2.6 times the measured."}, "notes": ["BoltzTraP2 interpolated the bands from 7456 irreducible k-points. The sums over the Fermi surface are at 300 K, without spin–orbit coupling. The plasma frequency is Drude's, unscreened. All electrons are taken to have one mean free path λ, which isn't calculated. Correlations that make electrons heavier are left out."], "values": {"plasma_frequency_eV": 7.09, "rms_fermi_velocity_1e5_m_per_s": 6.93, "resistivity_times_mean_free_path_1e-16_ohm_m2": 6.99, "lowest_plasma_frequency_eV": 7.01, "highest_plasma_frequency_eV": 7.14, "resistivity_times_mean_free_path_along_best_axis_1e-16_ohm_m2": 6.89, "resistivity_times_mean_free_path_along_worst_axis_1e-16_ohm_m2": 7.17}, "structure": {"cell": {"a": 6.127, "b": 8.66, "c": 3.066}, "sites": [["Zr", "2a", 0, 0, 0], ["Ti", "2b", 0.5, 0, 0], ["Ti", "4f", 0.25, 0.25, 0.5], ["N", "4h", 0.2618, 0, 0.5], ["N", "4i", 0, 0.2559, 0]], "relaxed_in": "r²SCAN", "starting_structure": "a calculated one from the Alexandria database"}, "ground_state": {"method": "r²SCAN", "program": "dft", "energy_above_hull_meV_per_atom": 53, "magnetic_order": "none"}, "notes_on_the_results": {"notes": ["The plasma frequency is 7.14 eV along b, 7.13 along a and 7.01 along c, with a root mean square of 7.09.", "The resistivity times λ is 6.89 × 10⁻¹⁶ Ω m² along b, 6.93 along a and 7.17 along c, with a harmonic mean of 6.99."]}, "run_times": {"this_property": ["r²SCAN single point with band energies (8 atoms, 600 k-points, bands at 152 k-points): 7 s on 4 vCPUs (AMD EPYC).", "r²SCAN single point with band energies, 12 runs (8 atoms, 600 k-points): from 5 s (bands at 320 k-points) to 17 s (bands at 1,864 k-points) on 16 vCPUs, summing to 1.9 min.", "BoltzTraP2, band interpolation and Boltzmann transport, 4 runs (8 atoms, 5 bands): from 11 s (152 irreducible k-points) to 60 s (2,662 irreducible k-points) on 4 vCPUs (AMD EPYC), summing to 1.7 min.", "BoltzTraP2, band interpolation and Boltzmann transport (8 atoms, 5 bands, 7,456 irreducible k-points): 3.3 min on 32 vCPUs (AMD EPYC).", "Together these used 2.4 vCPU-hours."]}}